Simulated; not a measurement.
{"formula": "AgAl4Te7", "space_group": "Pmn2_1", "property": "relaxed structure and formation energy", "method": {"name": "r²SCAN+rVV10", "program": "dft", "known_error": "On compounds with a large volume per atom in our tests, it missed measured formation enthalpies by 0.06 eV per atom and volumes by 1.7% on average. Its competing phases and elements may have used any of our builds. Put on one zero, their energies agreed within 0.13 meV per atom in nine of ten, but about one magnetic run in fifty ended in another state."}, "notes": ["The values with spin–orbit coupling rest on a further run, with no atom moved and the spins started along c. All the others leave it out.", "The hull is built from a list of measured and predicted phases of these elements, in the same method. Most of those were relaxed by a learned potential and then loosely by DFT, which in a few left the potential's cell as it was.", "In our tests the cohesive energies of 22 transition metals missed by 0.4 eV per atom on average, and a compound carries its elements' errors in proportion.", "A label such as Al1 counts that element's sites, in the structure's order.", "The formation energy is relative to fcc Ag, fcc Al and trigonal Te.", "Our list of phases has no other structure of this formula, so none was compared."], "caution": "Some of these results are doubtful; see the notes after them.", "values": {"formation_energy_eV_per_atom": -0.354, "energy_above_hull_meV_per_atom": 109, "cohesive_energy_eV_per_atom": 3.33, "band_gap_eV": 0.0, "states_at_fermi_level_per_eV_per_atom": 0.09, "unenhanced_sommerfeld_coefficient_mJ_per_K2_per_mol_of_atoms": 0.21, "density_g_per_cm3": 4.38, "volume_Å3_per_atom": 35.01, "magnetic_order": "ferromagnetic", "kind_of_order_is_decided_in_this_method": false, "net_moment_μB_per_formula_unit": 0.98, "formation_energy_with_spin_orbit_eV_per_atom": -0.347, "band_gap_with_spin_orbit_eV": 0.0, "dimensions_of_bonding": 3, "is_polar": true, "nearest_neighbours_Å": {"Al–Te": 2.6, "Ag–Te": 2.7}, "neighbours": {"Ag": "3 Te (1 at 2.70 and 2 at 2.71 Å) [AgTe₃, with angles of 111 and 116°]", "Al1 and Al2": "4 Te at 2.60 to 2.68 Å [AlTe₄ tetrahedron, angles 101 to 119°]", "Te1 and Te3": "2 Al at 2.60 to 2.63 Å and 1 Ag at 2.70 to 2.71 Å", "Te2": "2 Al at 2.61 and 2.62 Å (101° apart)", "Te4": "3 Al (1 at 2.65 and 2 at 2.68 Å)"}, "lowest_mixture_of_other_formulas": [{"formula": "Al2Te3", "space_group": "P2_1/c", "share_of_atoms": 0.521, "formation_energy_eV_per_atom": -0.526, "structure_is_from": "the Materials Project"}, {"formula": "AgAlTe2", "space_group": "I-42d", "share_of_atoms": 0.333, "formation_energy_eV_per_atom": -0.398, "structure_is_from": "the Materials Project"}, {"formula": "Al2Te5", "space_group": "C2/m", "share_of_atoms": 0.146, "formation_energy_eV_per_atom": -0.384, "structure_is_from": "the Materials Project"}], "energy_above_that_mixture_meV_per_atom": 109}, "structure": {"cell": {"a": 16.044, "b": 7.443, "c": 7.036}, "sites": [["Ag", "2a", 0, 0.1697, 0], ["Al", "4b", 0.1281, 0.673, 0.0761], ["Al", "4b", 0.2402, 0.8281, 0.5613], ["Te", "2a", 0, 0.8181, 0.9075], ["Te", "4b", 0.108, 0.6547, 0.4431], ["Te", "4b", 0.1392, 0.357, 0.9113], ["Te", "4b", 0.2358, 0.1645, 0.4385]], "relaxed_in": "r²SCAN+rVV10", "before_relaxation": {"source": "a calculated one from the Alexandria database", "space_group": "Pmn2_1", "cell": {"a": 16.074, "b": 7.591, "c": 7.146}, "sites": [["Ag", "2a", 0, 0.1636, 0], ["Al", "4b", 0.1287, 0.6731, 0.0947], ["Al", "4b", 0.2413, 0.8311, 0.5779], ["Te", "2a", 0, 0.8122, 0.9212], ["Te", "4b", 0.1095, 0.6578, 0.4588], ["Te", "4b", 0.1393, 0.3589, 0.9282], ["Te", "4b", 0.2357, 0.1639, 0.4544]]}}, "notes_on_the_results": {"notes": ["DFT reaches this structure both by itself and after a learned potential has taken the relaxation's first steps. No distortion of lower symmetry was looked for, except any that an order of spins or orbitals brings, so the crystal may be unstable against one.", "The states at the Fermi level are averaged over about 0.1 eV. Its bands overlap so little that this average may be what gives it most of them, so they and the Sommerfeld coefficient are only rough.", "Another state ties with parallel spins, which are shown by convention.", "Through its 3 Te, Ag shares corners with 6 Al. Through its 4 Te, Al1 shares corners with 2 Ag and 5 Al (Al–Te–Al 101 to 110°). Through its 4 Te, Al2 shares corners with 1 Ag and 6 Al (Al–Te–Al 101 to 110°).", "The magnetic order is undecided, since the lowest states are too close to rank with confidence. DFT often gives a metal weak moments that the real one lacks, so this one's may not be real.", "Any gap is under 0.05 eV, as the valence and conduction bands touch or nearly do. They are at most 0.02 eV apart.", "With spin–orbit coupling it has no gap, as the valence and conduction bands, of both spins together, overlap by at least 0.39 eV. Its states at the Fermi level have no value with spin–orbit coupling, since the ground state and the further runs with it and without it don't all have the same net moment, which may or may not be the coupling's doing.", "Its bands, in r²SCAN+rVV10, touch or overlap only slightly, and that functional can close a real gap."]}, "run_times": {"relaxation_and_ground_state": ["The learned potential PET-MAD, first guess at the structure, which DFT may not use (24 atoms): 9 s on 4 vCPUs (Intel Xeon).", "r²SCAN+rVV10 single point, 18 runs: from 19 s (24 atoms, 48 k-points, light settings) to 4.2 min (48 atoms, 32 k-points, spin-polarised, light settings) on 16 vCPUs, summing to 26 min.", "r²SCAN+rVV10 relaxation, 6 runs: from 28 s (24 atoms, 18 k-points, 6 steps) to 4.4 min (48 atoms, 60 k-points, spin-polarised, 2 steps) on 16 vCPUs, summing to 12 min.", "r²SCAN+rVV10 single point with band energies, 3 runs (24 atoms, 120 k-points, spin-polarised): from 2.3 min (bands at 8 k-points) to 3.7 min (bands at 87 k-points) on 16 vCPUs (Intel Xeon), summing to 9.1 min.", "r²SCAN+rVV10 single point with density of states, 2 runs (24 atoms, 24 k-points, 192-point k-mesh for the density of states, spin-polarised): 1.8 to 2.8 min each on 16 vCPUs (Intel Xeon).", "r²SCAN+rVV10+SOC single point with density of states (24 atoms, 24 k-points, 192-point k-mesh for the density of states): 5.5 min on 16 vCPUs (Intel Xeon).", "r²SCAN+rVV10+SOC single point with band energies (24 atoms, 24 k-points, bands at 20 k-points): 2.9 min on 16 vCPUs (Intel Xeon).", "Together these used 16 vCPU-hours."]}}